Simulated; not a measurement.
{"formula": "C10H10N2S6Zn", "space_group": "C2/c", "property": "point defect", "of": {"defect": "Zn vacancy"}, "method": {"name": "HSE06 supercell at one k-point, with the atoms held where r²SCAN+rVV10 left them after a search in PBEsol, and corrected for its size", "program": "VASP 6.6.1, with our DFT code for the band gap and the permittivities, and pydefect 0.10.1 for the correction"}, "notes": ["Charges from +2 to −2 were calculated, in a supercell of 116 atoms whose images lie 8.9 Å apart. There, at one mean-value k-point, away from Γ, VASP relaxed 15 defect structures with PBEsol, and then, with r²SCAN+rVV10, the best at each charge that the defect held. A relaxation stops, often at its first step in the second functional, once it is predicted to gain under 4 meV more in the first or 8 meV in the second, and that gain is counted. One that runs out of steps may have up to 50 meV left. The size correction (after Kumagai and Oba) uses a static permittivity of 3.4 to 4.1 by axis.", "Only the nearest neighbours are listed, so longer bonds may be left out.", "The remaining notes are on the crystal's structure and ground state.", "In a crystal of molecules, the gap in r²SCAN+rVV10 was typically 35 to 45% narrower than by G₀W₀ in our tests."], "caution": "Some of these results are doubtful; see the notes after them.", "structure": {"cell": {"a": 13.258, "b": 8.854, "c": 14.413, "beta": 112.42}, "sites": [["N", "8f", 0.0204, 0.0766, 0.3672], ["H", "8f", 0.0563, 0.3547, 0.5836], ["H", "8f", 0.1248, 0.3258, 0.0598], ["H", "8f", 0.1416, 0.1428, 0.1941], ["H", "8f", 0.1827, 0.0216, 0.4393], ["H", "8f", 0.2128, 0.1973, 0.5829], ["Zn", "4e", 0, 0.9321, 0.25], ["C", "8f", 0.0464, 0.2776, 0.5223], ["C", "8f", 0.0541, 0.2614, 0.0563], ["C", "8f", 0.064, 0.1592, 0.132], ["C", "8f", 0.1175, 0.0922, 0.4432], ["C", "8f", 0.1335, 0.1907, 0.5221], ["S", "8f", 0.0841, 0.4581, 0.2666], ["S", "8f", 0.1554, 0.3719, 0.8667], ["S", "8f", 0.1632, 0.1862, 0.784]], "relaxed_in": "r²SCAN+rVV10", "starting_structure": "a measured one from the Crystallography Open Database"}, "values": {"host_band_gap_eV": 3.3, "stable_charges": [0, -2], "further_charges_may_be_stable": true, "transition_levels": [{"charges": "0/-2", "above_valence_band_eV": 3.1, "below_conduction_band_eV": 0.2}]}, "ground_state": {"method": "r²SCAN+rVV10", "program": "our DFT code", "energy_above_hull_meV_per_atom": 187, "magnetic_order": "none"}, "notes_on_the_results": {"notes": ["VASP then ran HSE06 on four of the defect's structures and on the perfect cell, with the atoms held. Those are the states that were stable in r²SCAN or might become so, and the hybrid hasn't tested any other charge. The valence-band top is the perfect cell's highest level, moved by r²SCAN's step from its k-point to the true top, and the gap of 3.3 eV is HSE06's by our DFT code.", "As the Fermi level rises through the gap, the defect's charge goes from 0 to −2. (0/−2) lies 3.10 eV above the valence-band top and 0.20 eV below the conduction-band bottom. It takes more than one electron at once, but there the charge −1 lies 0.06 eV higher, so near that a negative U isn't shown. No positive state was found to be stable in the gap (though the crossing (+1/0) lies only 0.20 eV inside the valence band).", "Counting from the valence-band top, the study from r²SCAN+rVV10's energies, in the same gap, has (0/−1) at 2.82 eV; (−1/−2) at 3.04 eV.", "At a charge of 0, one S atom nearby moves 1.0 Å towards the site, and then has 2 S at 2.06 Å, while one other S atom moves 1.0 Å towards the site. At a charge of −2, its 2 nearest N (at first 2.05 Å away) move about 0.15 Å outwards, and its 2 nearest S (at first 2.28 Å away) move about 0.35 Å outwards.", "That near the conduction-band bottom, and at so high a charge, (0/−2) may not lie in the gap at all, given the error of the correction for the cell's size.", "The study in r²SCAN has these doubts, which the hybrid hasn't tested. Two or more of the vacancy's holes can bond the anions around it in many ways, and the search began from few of those. In our tests on cations' vacancies a wider one lowered some states by over 1 eV, and changed the stable charges of 25 of 38, mostly by adding a positive one low in the gap. So at the charges that hold that many holes the energy may be too high, and a stable charge or a level may be missing or wrong.", "In the study in r²SCAN, the last electron at a charge of −2 is bound hardly more deeply, if at all, than one that traps itself in the perfect crystal, which gains 0.55 eV with its self-interaction avoided. So it may belong or pass to the host, and that charge may not be stable. HSE06 often makes so wide a gap too narrow, by a few tenths of an eV or, in the widest, by over 2 eV, so levels may lie further from one edge or both than is given, and one just inside the true gap may be missed.", "The remaining notes are on the crystal's structure and ground state.", "Its volume ends 5% smaller than in the measured structure from which it began. The calculation leaves out thermal and zero-point expansion."], "on_the_method": {"known_error": "This sort of defect wasn't checked systematically, but donors' levels deeper than 0.1 eV were 0.3 eV from measured ones on average, and anion vacancies' 0.5 eV."}}, "run_times": {"this_property": ["Our DFT code, r²SCAN single point, 2 runs (58 atoms): 8 s (15 k-points) and 11 s (63 k-points) on 16 vCPUs (AMD EPYC).", "Our DFT code, r²SCAN single point with band energies, 3 runs (58 atoms): from 9 s (30 k-points, bands at 4 k-points) to 18 s (15 k-points, bands at 53 k-points) on 16 vCPUs (AMD EPYC), summing to 41 s.", "Our DFT code, HSE06 single point with band energies (58 atoms, 15 k-points, bands at 2 k-points): 6.5 min on 32 vCPUs (Intel Xeon).", "Our DFT code, r²SCAN DFPT Γ-point phonons, permittivity and Born charges with their ground state (58 atoms, 24 k-points, further k-points of its own for the field's response): 3.2 min on 16 vCPUs (AMD EPYC).", "pydefect, finite-size charge corrections, 21 runs: 2 to 4 s each on 4 vCPUs, summing to 59 s.", "Its runs, timed or not, include those on the perfect crystal, and the semilocal search for the defect's structures."]}}